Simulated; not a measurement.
{"formula": "Mg3FeSi2O8", "space_group": "Pmc2_1", "property": "phonon spectrum", "method": {"name": "harmonic phonons by finite displacements in r²SCAN+U", "program": "The DFT code for the forces and phonopy 4.13 for the interpolation, with our own scripts for the force constants and sums", "known_error": "In our tests of r²SCAN on magnetic insulators, mostly with a U, the highest optical frequency at Γ, without any longitudinal shift, was typically 1% from the measured one and at worst 35% (17 crystals), and the entropy, which lacks the spins' part, up to 22% too low (4)."}, "notes": ["The force constants are from frozen waves at 10 distinct wavevectors, on a superlattice that is at least 15 Å across.", "The LO–TO splitting is from Born charges and ε∞ found by perturbation theory with PBEsol+U, on the crystal as relaxed in PBEsol+U, with a U of 3.5 eV on Fe, so the longitudinal modes and the highest frequency are less sure than the rest.", "The optical frequencies at Γ are without the shift of the longitudinal modes.", "The sums over the modes are given whether or not the crystal survives to each temperature, and leave out anharmonicity, thermal expansion and the spins' part.", "An instability between the calculated wavevectors could be missed, as could a weak one to a uniform strain.", "The Debye temperature is that of a Debye spectrum with the same mean frequency, and can lie far from the usual one, which rests on the sound waves.", "The dispersion's lines are in the reciprocal axes of the conventional cell, and run from Γ up to the wave that doubles the primitive cell. A point with * is interpolated, which is least sure for the lowest branches, and can make a real mode imaginary. At ζ = 0 the longitudinal modes have their shift for that direction.", "Wavevectors q are in the reciprocal axes of the conventional cell.", "The remaining notes are on the crystal's structure and ground state.", "In our tests on oxides, the gap in r²SCAN with a U missed measured ones by 0.5 eV on average, and was about as often too wide as too narrow.", "r²SCAN+U can choose the wrong magnetic order, or give one to a crystal that really has none."], "structure": {"cell": {"a": 6.029, "b": 4.757, "c": 10.269}, "sites": [["Mg", "2a", 0, 0.2418, 0], ["Mg", "4c", 0.2502, 0.2518, 0.2773], ["Fe", "2b", 0.5, 0.2691, 0.5557], ["Si", "2a", 0, 0.3212, 0.6846], ["Si", "2b", 0.5, 0.1717, 0.8714], ["O", "2a", 0, 0.018, 0.1858], ["O", "2a", 0, 0.4712, 0.8301], ["O", "2b", 0.5, 0.0195, 0.7263], ["O", "2b", 0.5, 0.4892, 0.3633], ["O", "4c", 0.2129, 0.4726, 0.6142], ["O", "4c", 0.2803, 0.0289, 0.9387]], "relaxed_in": "r²SCAN+U (U = 2.5 eV on Fe)", "starting_structure": "a calculated one from the Materials Project"}, "values": {"has_imaginary_modes": false, "highest_frequency_cm-1": 1059, "optical_frequencies_at_gamma_cm-1": [85, 136, 144, 152, 165, 180, 184, 196, 200, 204, 204, 227, 229, 231, 240, 242, 261, 264, 274, 279, 283, 289, 294, 299, 299, 305, 306, 311, 326, 329, 339, 341, 346, 348, 352, 362, 368, 386, 395, 400, 400, 404, 413, 418, 422, 422, 434, 449, 463, 469, 470, 498, 501, 507, 512, 515, 521, 534, 566, 579, 585, 592, 597, 616, 618, 822, 831, 832, 836, 848, 859, 860, 866, 873, 901, 910, 956, 965, 972, 980, 985], "highest_longitudinal_frequency_at_gamma_cm-1": 1059, "frequencies_at_zone_boundary_cm-1": {"q = (0, 0, 1/2)": [58, 58, 74, 74, 116, 116, 153, 153, 185, 185, 193, 193, 210, 210, 229, 229, 243, 243, 257, 257, 262, 262, 278, 278, 299, 299, 302, 302, 306, 306, 317, 317, 331, 331, 349, 349, 359, 359, 377, 377, 390, 390, 401, 401, 416, 416, 420, 420, 424, 424, 469, 469, 470, 470, 504, 504, 510, 510, 526, 526, 562, 562, 582, 582, 595, 595, 617, 617, 827, 827, 836, 836, 855, 855, 863, 863, 906, 906, 957, 957, 968, 968, 986, 986], "q = (1/2, 0, 0)": [118, 121, 124, 132, 148, 151, 158, 172, 183, 191, 192, 195, 219, 223, 230, 231, 238, 247, 250, 254, 259, 260, 263, 274, 277, 281, 292, 302, 308, 310, 329, 338, 343, 345, 346, 347, 351, 362, 365, 367, 376, 382, 385, 389, 424, 426, 433, 435, 439, 444, 446, 451, 465, 465, 477, 479, 508, 515, 518, 535, 573, 580, 582, 585, 597, 598, 612, 613, 826, 831, 832, 840, 840, 843, 854, 855, 947, 950, 951, 954, 967, 974, 978, 981], "q = (1/2, 0, 1/2)": [122, 122, 134, 134, 142, 142, 150, 150, 194, 194, 202, 202, 224, 224, 231, 231, 239, 239, 249, 249, 263, 263, 264, 264, 283, 283, 295, 295, 310, 310, 329, 329, 346, 346, 353, 353, 359, 359, 360, 360, 379, 379, 385, 385, 425, 425, 435, 435, 443, 443, 448, 448, 472, 472, 473, 473, 511, 511, 524, 524, 575, 575, 583, 583, 598, 598, 613, 613, 830, 830, 836, 836, 842, 842, 854, 854, 950, 950, 951, 951, 971, 971, 978, 978], "q = (0, 1/2, 0)": [131, 138, 144, 152, 154, 156, 158, 160, 162, 168, 183, 189, 201, 202, 215, 223, 227, 242, 248, 254, 263, 264, 274, 278, 280, 282, 293, 296, 302, 307, 315, 316, 322, 323, 339, 341, 344, 348, 349, 350, 355, 359, 379, 380, 417, 427, 434, 444, 460, 463, 467, 473, 475, 475, 495, 496, 514, 515, 522, 524, 546, 546, 570, 570, 583, 585, 628, 630, 828, 836, 838, 850, 854, 867, 870, 871, 879, 890, 892, 895, 996, 1004, 1040, 1045], "q = (0, 1/2, 1/2)": [136, 136, 141, 141, 157, 157, 164, 164, 170, 170, 185, 185, 201, 201, 214, 214, 239, 239, 254, 254, 270, 270, 273, 273, 279, 279, 287, 287, 302, 302, 313, 313, 332, 332, 340, 340, 347, 347, 353, 353, 355, 355, 371, 371, 423, 423, 441, 441, 462, 462, 472, 472, 474, 474, 499, 499, 509, 509, 523, 523, 545, 545, 570, 570, 586, 586, 627, 627, 834, 834, 844, 844, 863, 863, 869, 869, 884, 884, 893, 893, 1001, 1001, 1042, 1042], "q = (1/2, 1/2, 1/2)": [141, 141, 164, 164, 178, 178, 183, 183, 207, 207, 211, 211, 216, 216, 222, 222, 233, 233, 244, 244, 257, 257, 260, 260, 274, 274, 289, 289, 305, 305, 307, 307, 331, 331, 341, 341, 344, 344, 356, 356, 362, 362, 365, 365, 422, 422, 425, 425, 467, 467, 475, 475, 488, 488, 503, 503, 515, 515, 521, 521, 543, 543, 549, 549, 597, 597, 603, 603, 835, 835, 844, 844, 852, 852, 866, 866, 910, 910, 916, 916, 1010, 1010, 1014, 1014], "q = (1/2, 1/2, 0)": [149, 151, 160, 170, 174, 185, 185, 190, 190, 202, 203, 206, 209, 215, 223, 224, 231, 233, 241, 248, 253, 259, 264, 266, 275, 284, 286, 291, 299, 302, 307, 318, 327, 331, 338, 342, 343, 343, 346, 356, 360, 361, 364, 378, 417, 425, 426, 428, 466, 469, 471, 479, 481, 493, 494, 511, 511, 518, 518, 524, 542, 543, 544, 553, 594, 600, 601, 605, 828, 836, 838, 847, 848, 861, 861, 875, 908, 912, 913, 918, 1007, 1012, 1012, 1017]}, "dispersion_cm-1": {"(ζ, 0, 0)": {"ζ = 0": [0, 0, 0, 85, 135, 144, 151, 166, 180, 184, 196, 200, 203, 204, 227, 229, 240, 241, 242, 261, 264, 274, 279, 283, 292, 299, 299, 302, 305, 310, 311, 326, 329, 339, 341, 346, 348, 352, 362, 368, 386, 395, 399, 402, 404, 413, 422, 422, 434, 449, 453, 463, 469, 482, 498, 501, 512, 515, 521, 534, 564, 566, 579, 585, 592, 597, 616, 618, 822, 831, 832, 836, 848, 859, 866, 873, 901, 909, 956, 965, 972, 973, 980, 985], "ζ = 1/4*": [57, 64, 112, 129, 145, 146, 156, 169, 174, 179, 193, 208, 215, 217, 225, 225, 238, 242, 249, 257, 259, 262, 277, 282, 285, 288, 289, 298, 303, 313, 330, 330, 336, 339, 344, 347, 349, 362, 364, 378, 379, 384, 389, 391, 418, 421, 423, 431, 437, 449, 453, 453, 463, 475, 487, 493, 505, 515, 521, 535, 569, 570, 584, 585, 594, 597, 614, 616, 824, 831, 832, 836, 844, 852, 860, 861, 920, 929, 958, 962, 970, 976, 978, 983], "ζ = 1/2": [118, 121, 124, 132, 148, 151, 158, 172, 183, 191, 192, 195, 219, 223, 230, 231, 238, 247, 250, 254, 259, 260, 263, 274, 277, 281, 292, 302, 308, 310, 329, 338, 343, 345, 346, 347, 351, 362, 365, 367, 376, 382, 385, 389, 424, 426, 433, 435, 439, 444, 446, 451, 465, 465, 477, 479, 508, 515, 518, 535, 573, 580, 582, 585, 597, 598, 612, 613, 826, 831, 832, 840, 840, 843, 854, 855, 947, 950, 951, 954, 967, 974, 978, 981]}, "(0, ζ, 0)": {"ζ = 0": [0, 0, 0, 85, 135, 144, 151, 165, 182, 184, 196, 200, 203, 204, 227, 229, 231, 242, 242, 263, 264, 274, 279, 283, 289, 294, 299, 299, 305, 306, 311, 326, 329, 339, 342, 346, 348, 352, 362, 375, 386, 399, 400, 404, 413, 418, 422, 422, 434, 449, 452, 467, 469, 470, 498, 507, 512, 515, 520, 534, 540, 566, 579, 585, 597, 616, 617, 632, 822, 831, 832, 836, 848, 859, 860, 866, 873, 901, 910, 960, 965, 977, 985, 1059], "ζ = 1/4*": [76, 80, 109, 134, 148, 150, 157, 161, 178, 190, 191, 195, 206, 217, 219, 228, 237, 237, 245, 252, 256, 261, 266, 272, 284, 289, 291, 296, 299, 312, 318, 319, 321, 332, 337, 337, 347, 347, 354, 360, 370, 378, 398, 406, 411, 419, 434, 447, 447, 450, 467, 471, 476, 477, 491, 501, 509, 512, 516, 519, 543, 563, 576, 578, 593, 601, 615, 638, 825, 833, 835, 842, 853, 864, 865, 869, 874, 895, 903, 922, 985, 993, 1013, 1058], "ζ = 1/2": [131, 138, 144, 152, 154, 156, 158, 160, 162, 168, 183, 189, 201, 202, 215, 223, 227, 242, 248, 254, 263, 264, 274, 278, 280, 282, 293, 296, 302, 307, 315, 316, 322, 323, 339, 341, 344, 348, 349, 350, 355, 359, 379, 380, 417, 427, 434, 444, 460, 463, 467, 473, 475, 475, 495, 496, 514, 515, 522, 524, 546, 546, 570, 570, 583, 585, 628, 630, 828, 836, 838, 850, 854, 867, 870, 871, 879, 890, 892, 895, 996, 1004, 1040, 1045]}, "(0, 0, ζ)": {"ζ = 0": [0, 0, 0, 85, 136, 144, 152, 165, 180, 184, 196, 200, 204, 205, 227, 229, 231, 240, 242, 261, 272, 274, 279, 289, 294, 297, 299, 305, 306, 307, 311, 326, 329, 341, 346, 348, 352, 362, 365, 368, 395, 397, 400, 404, 408, 414, 418, 422, 422, 434, 463, 469, 470, 472, 501, 507, 509, 512, 521, 530, 555, 566, 579, 585, 592, 597, 616, 618, 823, 831, 836, 836, 852, 859, 860, 866, 901, 910, 952, 956, 966, 972, 980, 989], "ζ = 1/4*": [31, 37, 59, 78, 110, 146, 161, 162, 172, 187, 188, 196, 205, 214, 228, 230, 234, 245, 246, 258, 269, 269, 278, 282, 297, 300, 302, 304, 306, 307, 308, 326, 327, 337, 347, 351, 351, 364, 367, 377, 389, 396, 397, 406, 414, 414, 418, 420, 421, 431, 465, 469, 470, 471, 502, 507, 508, 512, 523, 529, 557, 565, 580, 584, 593, 597, 616, 618, 824, 830, 835, 836, 853, 858, 861, 865, 903, 909, 954, 957, 966, 970, 983, 988], "ζ = 1/2": [58, 58, 74, 74, 116, 116, 153, 153, 185, 185, 193, 193, 210, 210, 229, 229, 243, 243, 257, 257, 262, 262, 278, 278, 299, 299, 302, 302, 306, 306, 317, 317, 331, 331, 349, 349, 359, 359, 377, 377, 390, 390, 401, 401, 416, 416, 420, 420, 424, 424, 469, 469, 470, 470, 504, 504, 510, 510, 526, 526, 562, 562, 582, 582, 595, 595, 617, 617, 827, 827, 836, 836, 855, 855, 863, 863, 906, 906, 957, 957, 968, 968, 986, 986]}}, "density_of_states": {"bin_width_cm-1": 100, "percent_of_modes": [1, 12, 20, 19, 14, 12, 3, 0, 10, 6, 2]}, "mean_frequency_cm-1": 454, "mean_frequency_by_element_cm-1": {"Mg": 323, "Fe": 204, "Si": 591, "O": 500}, "debye_temperature_of_the_mean_frequency_K": 871, "widest_gap_cm-1": 184, "branch_groups": [{"branches": 68, "range_cm-1": [0, 638], "kinetic_energy_percent": {"O": 55, "Mg": 26, "Si": 10}}, {"branches": 16, "range_cm-1": [822, 1059], "kinetic_energy_percent": {"O": 67, "Si": 32}}], "zero_point_energy_meV_per_atom": 84.5, "vibrational_free_energy_meV_per_atom": {"50 K": 84, "100 K": 84, "200 K": 78, "298 K": 67, "600 K": -2, "1000 K": -145}, "vibrational_entropy_J_per_K_mol_atoms": {"50 K": 0.4, "100 K": 2.3, "200 K": 8.4, "298 K": 14.4, "600 K": 28.3, "1000 K": 40.1}, "isochoric_heat_capacity_J_per_K_mol_atoms": {"50 K": 1.1, "100 K": 5.2, "200 K": 12.7, "298 K": 17.0, "600 K": 22.2, "1000 K": 23.8}, "isochoric_specific_heat_at_298_K_J_per_g_K": 0.76, "mean_on_site_force_constant_N_per_m": {"Mg": 170, "Fe": 161, "Si": 745, "O": 292}, "rms_displacement_along_one_axis_at_298_K_Å": {"Mg": 0.074, "Fe": 0.07, "Si": 0.061, "O": 0.073}, "rms_displacement_along_one_axis_at_0_K_Å": {"Mg": 0.05, "Fe": 0.041, "Si": 0.04, "O": 0.053}, "rms_displacement_by_axis_at_298_K_Å": {"Mg": {"a": 0.071, "b": 0.07, "c": 0.079}, "Fe": {"a": 0.071, "b": 0.074, "c": 0.067}, "Si": {"a": 0.063, "b": 0.053, "c": 0.064}, "O": {"a": 0.074, "b": 0.068, "c": 0.077}}}, "ground_state": {"method": "r²SCAN+U", "program": "dft", "energy_above_hull_meV_per_atom": 1, "magnetic_order": "antiferromagnetic"}, "notes_on_the_results": {"notes": ["The zone's boundary is listed only where a wave doubles the cell. The softest mode there has 42% of its kinetic energy on O, 24% on Mg, 19% on Si and 16% on Fe, and moves the atoms mostly along a.", "The forces are those of its calculated antiferromagnetic order at 0 K."]}, "run_times": {"this_property": ["r²SCAN+U single point, 299 runs (spin-polarised): from 28 s (56 atoms, 32 k-points) to 8.2 min (112 atoms, 16 k-points) on 16 vCPUs, summing to 11 h.", "PBEsol+U single point, 3 runs (56 atoms, spin-polarised): from 26 s (16 k-points) to 97 s (60 k-points) on 4 vCPUs (Intel Xeon 6975P-C), summing to 2.8 min.", "PBEsol+U search for the lowest filling of the orbitals (56 atoms, 8 k-points, spin-polarised, light settings): 68 s on 16 vCPUs (AMD EPYC).", "PBEsol+U relaxation (56 atoms, 16 k-points, spin-polarised, 5 steps): 19 s on 16 vCPUs (AMD EPYC).", "PBEsol+U single point with band energies (56 atoms, 60 k-points, bands at 42 k-points, spin-polarised): 97 s on 16 vCPUs (AMD EPYC).", "PBEsol+U single point with band energies (56 atoms, 60 k-points, bands at 4 k-points, spin-polarised): 3.3 min on 4 vCPUs (Intel Xeon Platinum 8488C).", "PBEsol+U DFPT permittivity and Born charges with their ground state (56 atoms, 32 k-points, 32-point k-mesh for the field's response in a reduced basis, spin-polarised): 9.8 min on 32 vCPUs (AMD EPYC).", "phonopy, phonon spectrum and thermal properties from given force constants (28 atoms): 7 s on 4 vCPUs (AMD EPYC).", "phonopy, phonon density of states from given force constants (28 atoms): 3 s on 4 vCPUs (AMD EPYC).", "phonopy, phonon dispersion from given force constants (28 atoms): 3 s on 4 vCPUs (AMD EPYC).", "Together these used 175 vCPU-hours."]}}